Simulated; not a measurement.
{"formula": "Mg2Pd7Sb2", "space_group": "Imm2", "property": "relaxed structure and formation energy", "method": {"name": "r²SCAN", "program": "dft", "known_error": "On alloys and other crystals with few anions or none in our tests, it missed measured formation enthalpies by 0.05 eV per atom and volumes by 1.5% on average. Its competing phases and elements may have used any of our builds. Put on one zero, their energies agreed within 0.13 meV per atom in nine of ten, but about one magnetic run in fifty ended in another state."}, "notes": ["A learned potential took the relaxation's first steps, and DFT finished it. No distortion of lower symmetry was looked for, except any that an order of spins or orbitals brings, so the crystal may be unstable against one.", "The values with spin–orbit coupling rest on a further run, with no atom moved. All the others leave it out.", "The hull is built from a list of measured and predicted phases of these elements, in the same method. Most of those were relaxed by a learned potential and then loosely by DFT, which in a few left the potential's cell as it was.", "In our tests the cohesive energies of 22 transition metals missed by 0.4 eV per atom on average, and a compound carries its elements' errors in proportion.", "The states at the Fermi level are averaged over about 0.1 eV.", "A label such as Mg1 counts that element's sites, in the structure's order.", "The formation energy is relative to hcp Mg, fcc Pd (ferromagnetic in r²SCAN, unlike the real metal; the moments lower that metal by about 10 meV per Pd atom) and rhombohedral Sb.", "Our list of phases has no other structure of this formula, so none was compared."], "structure": {"cell": {"a": 4.204, "b": 12.337, "c": 7.112}, "sites": [["Mg", "2a", 0, 0, 0], ["Mg", "2b", 0, 0.5, 0.1807], ["Pd", "2a", 0, 0, 0.3901], ["Pd", "4d", 0, 0.1397, 0.7106], ["Pd", "4d", 0, 0.3413, 0.9304], ["Pd", "4d", 0, 0.3556, 0.4969], ["Sb", "4d", 0, 0.2048, 0.2232]], "relaxed_in": "r²SCAN", "before_relaxation": {"source": "a calculated one from the Alexandria database", "space_group": "Imm2", "cell": {"a": 4.237, "b": 12.407, "c": 7.175}, "sites": [["Mg", "2a", 0, 0, 0], ["Mg", "2b", 0, 0.5, 0.1791], ["Pd", "2a", 0, 0, 0.3864], ["Pd", "4d", 0, 0.1396, 0.7088], ["Pd", "4d", 0, 0.3424, 0.926], ["Pd", "4d", 0, 0.3566, 0.4976], ["Sb", "4d", 0, 0.207, 0.2213]]}}, "values": {"formation_energy_eV_per_atom": -0.502, "energy_above_hull_meV_per_atom": 84, "cohesive_energy_eV_per_atom": 3.89, "band_gap_eV": 0.0, "states_at_fermi_level_per_eV_per_atom": 0.33, "unenhanced_sommerfeld_coefficient_mJ_per_K2_per_mol_of_atoms": 0.77, "density_g_per_cm3": 9.34, "volume_Å3_per_atom": 16.77, "magnetic_order": "none", "formation_energy_with_spin_orbit_eV_per_atom": -0.495, "band_gap_with_spin_orbit_eV": 0.0, "states_at_fermi_level_with_spin_orbit_per_eV_per_atom": 0.33, "dimensions_of_bonding": 3, "is_polar": true, "nearest_neighbours_Å": {"Pd–Sb": 2.63, "Mg–Pd": 2.65}, "neighbours": {"Mg1": "7 Pd (2 at 2.68, 4 at 2.76 and 1 at 2.77 Å), 2 Sb at 2.98 Å and 2 Mg at 3.09 Å", "Mg2": "10 Pd at 2.65 to 2.95 Å and 2 Mg at 3.09 Å [cuboctahedron]", "Pd1": "3 Mg (1 at 2.77 and 2 at 2.95 Å), 2 Sb at 2.79 Å and 6 Pd (2 at 2.86 and 4 at 2.89 Å)", "Pd2": "3 Mg (1 at 2.68 and 2 at 2.73 Å), 2 Sb at 2.85 Å and 7 Pd at 2.86 to 3.07 Å", "Pd3": "3 Sb (2 at 2.63 and 1 at 2.68 Å), 1 Mg at 2.65 Å and 8 Pd at 2.89 to 3.25 Å", "Pd4": "3 Sb (1 at 2.69 and 2 at 2.75 Å), 3 Mg (2 at 2.76 and 1 at 2.87 Å) and 6 Pd at 2.93 to 3.25 Å", "Sb": "9 Pd at 2.63 to 2.85 Å and 1 Mg at 2.98 Å"}, "lowest_mixture_of_other_formulas": [{"formula": "Mg2Pd5Sb", "space_group": "Pbam", "share_of_atoms": 0.727, "formation_energy_eV_per_atom": -0.639, "structure_is_from": "Alexandria"}, {"formula": "Pd2Sb", "space_group": "Cmc2_1", "share_of_atoms": 0.273, "formation_energy_eV_per_atom": -0.446, "structure_is_from": "the Materials Project"}], "energy_above_that_mixture_meV_per_atom": 84}, "notes_on_the_results": {"notes": ["No lower state came from starting with parallel spins."]}, "run_times": {"relaxation_and_ground_state": ["The learned potential PET-MAD, first guess at the structure, which DFT may not use (11 atoms): 11 s on 4 vCPUs (AMD EPYC).", "r²SCAN single point, 5 runs (11 atoms): from 17 s (192 k-points, light settings) to 89 s (480 k-points) on 4 vCPUs (Intel Xeon), summing to 3.7 min.", "r²SCAN relaxation, 2 runs (11 atoms, 5 steps): 25 s (225 k-points) and 43 s (480 k-points) on 16 vCPUs (Intel Xeon).", "r²SCAN single point with band energies (11 atoms, 240 k-points, bands at 192 k-points): 28 s on 16 vCPUs (Intel Xeon).", "r²SCAN single point with density of states (11 atoms, 135 k-points, 1,080-point k-mesh for the density of states): 22 s on 16 vCPUs (Intel Xeon).", "r²SCAN+SOC single point with density of states (11 atoms, 135 k-points, 1,080-point k-mesh for the density of states): 1.8 min on 16 vCPUs (Intel Xeon).", "Together these used 75 vCPU-minutes."]}}